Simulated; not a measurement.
{"formula": "C2H3O7PU", "space_group": "P2_1/c", "property": "Bader charges", "method": {"name": "r²SCAN+rVV10, with Bader's analysis of the density", "program": "our DFT code", "known_error": "In our tests on over 100 crystals, our DFT code's and VASP's mean charges of an element differed by 0.01 e in the median, and by about 0.3 e at most, in perchlorates, where our DFT code's match a calculation with all the electrons."}, "notes": ["Sites are numbered by element in the order of the structure's list, and are given only where an element's atoms differ by 0.05 e or more.", "A Bader charge is not an oxidation state: in a salt it's usually smaller, and in an alloy it also counts how the atoms share the space.", "Our own script averages the atoms' charges, and gives any maximum of the density on a bond between two like atoms of a non-metal or metalloid to those atoms.", "The values leave out spin–orbit coupling.", "The remaining notes are on the crystal's structure and ground state.", "Where empty 5f levels set the gap, that in r²SCAN+rVV10 can be far narrower than a hybrid functional's, and we haven't tested it against measurement.", "With spin–orbit coupling a gap in r²SCAN+rVV10 is usually too narrow, so it needn't be nearer the real one than the gap without."], "caution": "The crystal's structure or ground state is in some doubt; see the notes after the results.", "values": {"mean_charges_e": {"U": 3.12, "H": 0.31, "C": 0.5, "P": 3.67, "O": -1.24}, "charges_of_unlike_sites_e": {"H1": 0.13, "H2": 0.13, "H3": 0.66, "C1": -0.71, "C2": 1.72, "O1": -0.89, "O2": -1.48, "O3": -1.49, "O4": -0.89, "O5": -1.25, "O6": -1.22, "O7": -1.48}, "mean_basin_volumes_Å3": {"U": 14.7, "H": 4.3, "C": 7.7, "P": 3.4, "O": 15.9}}, "structure": {"cell": {"a": 6.679, "b": 7.118, "c": 13.97, "beta": 103.78}, "sites": [["U", "4e", 0.1452, 0.1681, 0.2375], ["H", "4e", 0.1077, 0.6228, 0.0441], ["H", "4e", 0.3433, 0.4967, 0.0683], ["H", "4e", 0.5007, 0.6293, 0.4422], ["C", "4e", 0.2717, 0.6294, 0.0812], ["C", "4e", 0.3658, 0.7084, 0.539], ["P", "4e", 0.2924, 0.6674, 0.2105], ["O", "4e", 0.0535, 0.2036, 0.1092], ["O", "4e", 0.1552, 0.6651, 0.7247], ["O", "4e", 0.1877, 0.5017, 0.2508], ["O", "4e", 0.2258, 0.1392, 0.3668], ["O", "4e", 0.379, 0.5533, 0.5787], ["O", "4e", 0.4301, 0.7547, 0.9599], ["O", "4e", 0.4846, 0.1957, 0.2362]], "relaxed_in": "r²SCAN+rVV10", "starting_structure": "a measured one from the Crystallography Open Database"}, "ground_state": {"method": "r²SCAN+rVV10", "program": "our DFT code", "energy_above_hull_meV_per_atom": 128, "magnetic_order": "none"}, "notes_on_the_results": {"notes": ["The basins leave out 2% of the cell, where the density is under 0.001 electrons per bohr³.", "The remaining notes are on the crystal's structure and ground state.", "The ground state's band edges weren't searched for again with spin–orbit coupling, so its gap with that may be too wide."]}, "run_times": {"this_property": ["Our DFT code, r²SCAN+rVV10 single point with Bader charges (56 atoms, 72 k-points): 74 s on 16 vCPUs (AMD EPYC)."]}}